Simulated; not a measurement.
{"formula": "MgZnSe2", "space_group": "Pmn2_1", "property": "point defect", "of": {"defect": "Co on Mg's site"}, "method": {"name": "r²SCAN+rVV10 supercell at one k-point, searched from several starting structures in PBEsol, corrected for its size, and set against HSE06's band edges", "program": "VASP 6.6.1, with our DFT code for the band edges and the permittivity, and pydefect 0.10.1 for the correction", "known_error": "Twenty-nine levels of Ti to Cu, nearly all in tetrahedral semiconductors, were 0.2 eV from measured ones on average, but both in gaps of over 3.5 eV were 0.8 too high; formation energies were 0.5 eV off for Schottky and Frenkel pairs, nearly all in halides, and a like calculation of neutral oxygen vacancies was 0.8 eV off."}, "notes": ["Charges from +3 to −3 were calculated, in a supercell of 48 atoms whose images lie 10.0 Å apart. There, at one mean-value k-point, away from Γ, VASP relaxed 37 defect structures with PBEsol, and then, with r²SCAN+rVV10, the best at each charge that the defect held. A relaxation stops, often at its first step in the second functional, once it is predicted to gain under 4 meV more in the first or 8 meV in the second, and that gain is counted. One that runs out of steps may have up to 50 meV left. The size correction (after Kumagai and Oba) uses a static permittivity of 7.8 to 8.0 by axis.", "Where Co has a partly filled d or f shell, its levels are less sure, since r²SCAN misplaces such a shell.", "The remaining notes are on the crystal's structure and ground state.", "The gap in r²SCAN+rVV10 is typically 20 to 30% too narrow, by our tests."], "caution": "Some of these results are doubtful; see the notes after them.", "structure": {"cell": {"a": 4.08, "b": 8.203, "c": 5.783}, "sites": [["Mg", "2a", 0, 0.1315, 0], ["Zn", "2a", 0, 0.6188, 0.004], ["Se", "2a", 0, 0.3832, 0.264], ["Se", "2a", 0, 0.8679, 0.2374]], "relaxed_in": "r²SCAN+rVV10", "starting_structure": "a calculated one from the Alexandria database"}, "values": {"host_band_gap_eV": 2.98, "stable_charges": [1, 0, -1], "transition_levels": [{"charges": "+1/0", "above_valence_band_eV": 0.11, "below_conduction_band_eV": 2.87}, {"charges": "0/-1", "above_valence_band_eV": 2.63, "below_conduction_band_eV": 0.35}], "formation_energy_with_fermi_level_at_valence_band_top_eV": {"+2": 0.51, "+1": 0.04, "0": 0.15, "-1": 2.78}, "formation_energy_with_fermi_level_in_mid_gap_eV": 0.15, "growth_for_these_energies": {"favours_the_defect": "most", "chemical_potentials_from_elements_at_0_K_eV": {"Co": 0.0, "Mg": -2.34}, "in_equilibrium_with": ["the phases into which the crystal would decompose, in its place", "elemental Co", "solid MgSe from the Materials Project", "solid Co₃Se₄ from the Materials Project"]}, "unpaired_electrons": {"+1": 4, "0": 3, "-1": 2}, "capture_of_a_carrier": {"charge_before": -1, "captures": "hole", "zero_phonon_line_eV": 2.63, "relaxation_energy_eV": 0.24, "mean_phonon_energy_meV": 27, "huang_rhys_factor": 9.0, "classical_barrier_to_nonradiative_capture_eV": 5.85, "emission_peak_if_radiative_eV": 2.39, "emission_width_at_300_K_eV": 0.28}}, "ground_state": {"method": "r²SCAN+rVV10", "program": "our DFT code", "energy_above_hull_meV_per_atom": 25, "magnetic_order": "none"}, "notes_on_the_results": {"notes": ["Aligned by the mean electrostatic potential, HSE06's valence-band top lies 0.34 eV below r²SCAN+rVV10's, and its conduction-band bottom 0.16 eV above r²SCAN+rVV10's, whose gap is 2.48 eV with the supercell's settings. Unless it is said below, a deep level stays put while those edges move, so its depth changes by that edge's shift.", "At a charge of +1, with four unpaired electrons and 77% of the atoms' spin on one Co, it has 4 Se at 2.39 Å, where Mg had 4 Se at 2.55 Å. At a charge of 0, with three unpaired electrons and 91% of the atoms' spin on one Co, it has 4 Se at 2.44 Å, where Mg had 4 Se at 2.55 Å. At a charge of −1, with two unpaired electrons and 97% of the atoms' spin on one Co, it has 4 Se at 2.41 to 2.46 Å, where Mg had 4 Se at 2.55 Å.", "These energies put the crystal 25 meV per atom above its competing phases of other formulas, which is within the functional's error, so it is taken as level with them, which narrows the chemical potentials' range or fixes them.", "At a charge of −1 the defect can capture a hole from the valence-band top, which frees 2.63 eV. The atoms then move, by 2.2 amu^½ Å in mass-weighted distance, and give 0.24 eV to phonons, so the emission peaks at 2.39 eV. Of that relaxation, 0.12 eV is the correction for the cell's size, mostly for the ions' polarisation beyond it. The motion and its forces are only those within the cell. By the forces that set off that motion, the phonons' mean energy is 27 meV, and so the Huang–Rhys factor is 9.0. That makes the band 0.19 eV wide at half its height in the cold, and 0.28 eV at 300 K. The two states' parabolas cross 5.9 eV up, which is the classical barrier to capture without light. Any error in HSE06's gap passes into these energies. Stiff modes rule the phonons' mean energy, so the Huang–Rhys factor is a lower bound. This isn't the light of a transition within Co's own d or f shells, which wasn't calculated. In our tests in GaN, this method's emission peaks were 0.15 to 0.9 eV too low.", "With the Fermi level at the valence-band top, the formation energy is 1.54 eV at a charge of +3 and 12.25 eV at −3. By these runs those charges are never stable, and in a larger cell the defect may not keep them.", "With the Fermi level less than 0.20 eV below the conduction-band bottom its energy is below zero, so it would form until it had pushed the Fermi level back.", "At a charge of +2, where it isn't stable, the last carriers may be the band's own, which only so small a cell holds near the defect. The level (+1/0) lies inside r²SCAN's own valence band, and would leave the gap if it moved with that edge to HSE06's. The level (+1/0) lies so near the valence-band top that the charge +1 may not be stable. Only the nearest neighbours are listed, so longer bonds may be left out. HSE06 often makes so wide a gap too narrow, by a few tenths of an eV or, in the widest, by over 2 eV, so levels may lie further from one edge or both than is given, and one just inside the true gap may be missed. The edges' error also passes into the formation energies of charged states, and of those with a shallow or localised carrier.", "Another form of this crystal is 1 meV per atom lower, so this one may be unstable to a distortion that this supercell can't hold."]}, "run_times": {"this_property": ["Our DFT code, r²SCAN single point, 2 runs (8 atoms): 10 s (48 k-points) and 13 s (210 k-points) on 4 vCPUs.", "Our DFT code, r²SCAN single point with band energies, 3 runs (8 atoms): from 6 s (48 k-points, bands at 4 k-points) to 13 s (48 k-points, bands at 87 k-points) on 4 vCPUs (AMD EPYC), summing to 26 s.", "Our DFT code, HSE06 single point (8 atoms, 64 k-points): 44 s on 16 vCPUs (Intel Xeon).", "Our DFT code, r²SCAN DFPT Γ-point phonons, permittivity and Born charges with their ground state (8 atoms, 80 k-points, 350-point k-mesh for the density and further k-points of its own for the field's response): 2.2 min on 4 vCPUs (AMD EPYC 9R45).", "pydefect, finite-size charge corrections, 43 runs: 2 to 3 s each on 4 vCPUs, summing to 94 s.", "Its runs, timed or not, include those on the perfect crystal, and any on an element, but not those behind its hull of competing phases."]}}